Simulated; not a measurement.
{"formula": "Rb2Mg5As4", "space_group": "Cmcm", "property": "relaxed structure and formation energy", "method": {"name": "r²SCAN+rVV10", "program": "dft"}, "notes": ["A learned potential took the relaxation's first steps, and DFT finished it. No distortion of lower symmetry was looked for, except any that an order of spins or orbitals brings, so the crystal may be unstable against one.", "The hull is built from a list of measured and predicted phases of these elements, in the same method. Most of those were relaxed by a learned potential and then loosely by DFT, which in a few left the potential's cell as it was.", "A label such as Mg1 counts that element's sites, in the structure's order.", "The formation energy is relative to bcc Rb, hcp Mg and grey As.", "Our list of phases has no other structure of this formula, so none was compared.", "The gap in r²SCAN+rVV10 is typically 20 to 30% too narrow, by our tests."], "values": {"formation_energy_eV_per_atom": -0.829, "energy_above_hull_meV_per_atom": 0, "cohesive_energy_eV_per_atom": 2.92, "band_gap_eV": 1.96, "gap_is_direct": false, "least_direct_gap_eV": 1.98, "density_g_per_cm3": 3.57, "volume_Å3_per_atom": 25.06, "magnetic_order": "none", "dimensions_of_bonding": 3, "is_polar": false, "nearest_neighbours_Å": {"Mg–As": 2.61, "Rb–As": 3.48}, "neighbours": {"Rb": "6 As (2 at 3.48, 2 at 3.66 and 2 at 3.91 Å), 8 Mg at 3.66 to 4.03 Å and 2 Rb at 3.78 Å [2 more As at 4.07 Å]", "Mg1": "4 As (2 at 2.71 and 2 at 2.72 Å) [MgAs₄, with angles of 88, 90 and 121°]", "Mg2": "4 As (1 at 2.61, 2 at 2.69 and 1 at 2.71 Å) [MgAs₄ tetrahedron, angles 91 to 124°]", "Mg3": "4 As (1 at 2.61, 2 at 2.69 and 1 at 2.73 Å) [MgAs₄ tetrahedron, angles 89 to 121°]", "As1": "5 Mg at 2.61 to 2.72 Å and 2 Rb at 3.48 Å", "As2": "5 Mg at 2.61 to 2.73 Å and 4 Rb (2 at 3.66 and 2 at 3.91 Å)"}, "shortest_distances_of_other_pairs_Å": {"Mg–Mg": 3.15}, "lowest_mixture_of_other_formulas": [{"formula": "RbMgAs", "space_group": "P4/nmm", "share_of_atoms": 0.545, "formation_energy_eV_per_atom": -0.837, "structure_is_by_analogy": true}, {"formula": "Mg3As2", "space_group": "Ia-3", "share_of_atoms": 0.455, "formation_energy_eV_per_atom": -0.78, "structure_is_from": "the Materials Project"}], "energy_above_that_mixture_meV_per_atom": -18}, "structure": {"cell": {"a": 12.218, "b": 7.332, "c": 12.309}, "sites": [["Rb", "8e", 0.2123, 0, 0], ["Mg", "4c", 0, 0.0061, 0.25], ["Mg", "8f", 0, 0.3588, 0.6093], ["Mg", "8g", 0.1441, 0.3741, 0.25], ["As", "8f", 0, 0.2726, 0.0964], ["As", "8g", 0.1567, 0.7452, 0.25]], "relaxed_in": "r²SCAN+rVV10", "before_relaxation": {"source": "a guess, made by putting other elements into another crystal's structure, and relaxing or resizing it with learned potentials", "space_group": "Cmcm", "cell": {"a": 12.234, "b": 7.409, "c": 12.353}, "sites": [["Rb", "8e", 0.2094, 0, 0], ["Mg", "4c", 0, 0.0091, 0.25], ["Mg", "8f", 0, 0.3577, 0.609], ["Mg", "8g", 0.1454, 0.3786, 0.25], ["As", "8f", 0, 0.2769, 0.0974], ["As", "8g", 0.1562, 0.7476, 0.25]]}}, "notes_on_the_results": {"notes": ["Through their 4 As, Mg1 and Mg3 each share edges with 4 Mg, and corners with 8 Mg (Mg–As–Mg 114 to 148°). Through its 4 As, Mg2 shares edges with 5 Mg, and corners with 6 Mg (Mg–As–Mg 128 to 148°). That count leaves out Rb.", "The relaxed crystal is itself among the listed phases, one built by analogy with a form of Rb₂Zn₅As₄.", "No moments survive from a start with parallel spins.", "The band gap is indirect, from a point near k = (0.33, 0, 0) to Γ. At their nearest, the two edges' k-points lie 0.17 Å⁻¹ apart. The least direct gap lies at Γ. Here k is in the reciprocal axes of the conventional cell."], "on_the_method": {"known_error": "On compounds with a large volume per atom in our tests, it missed measured formation enthalpies by 0.06 eV per atom and volumes by 1.7% on average. Its competing phases and elements may have used any of our builds. Put on one zero, their energies agreed within 0.13 meV per atom in nine of ten, but about one magnetic run in fifty ended in another state."}}, "run_times": {"relaxation_and_ground_state": ["The learned potential PET-MAD, first guess at the structure, which DFT may not use (22 atoms): 10 s on 4 vCPUs (AMD EPYC).", "r²SCAN+rVV10 single point (22 atoms, 18 k-points, spin-polarised): 41 s on 4 vCPUs (Intel Xeon).", "r²SCAN+rVV10 single point (22 atoms, 81 k-points): 8 s on 16 vCPUs (AMD EPYC).", "r²SCAN+rVV10 relaxation (22 atoms, 18 k-points, 5 steps): 11 s on 16 vCPUs (AMD EPYC).", "r²SCAN+rVV10 single point with band energies, 2 runs (22 atoms, 16 k-points): 8 s (bands at 17 k-points) and 10 s (bands at 43 k-points) on 16 vCPUs (AMD EPYC).", "r²SCAN+rVV10 single point with band energies (22 atoms, 16 k-points, bands at 8 k-points): 25 s on 4 vCPUs (Intel Xeon).", "Together these used 15 vCPU-minutes."]}}